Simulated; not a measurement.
{"formula": "CoNiZn2", "space_group": "I4/mmm", "property": "magnetic ground state among collinear orders", "method": {"name": "r²SCAN", "program": "dft", "known_error": "On metals of V to Ni other than oxides and halides in our tests, it told rightly whether a magnet has a net moment or is an antiferromagnet in 82 of 96, made strong magnets' net moments 14% too large on average, and gave moments to 13 of 22 that have no magnetic order. Its competing phases and elements may have used any of our builds. Put on one zero, their energies agreed within 0.13 meV per atom in nine of ten, but about one magnetic run in fifty ended in another state."}, "notes": ["The moments are spins alone, and a site's is that within a sphere whose radius is about 0.4 of its atom's shortest bond.", "r²SCAN puts the magnetic metals Cr, Fe and Co too low in energy beside many of their compounds, so one that has been made can seem unstable, most of all where that element is among its competing phases.", "Plain r²SCAN's moments in the antiferromagnetic metals that we tested were about right where the measured ones are large, but 1 to 2 μB too high where those are about 2 μB or less. Plain r²SCAN also gives moments, small or large, to many metals that have no magnetic order."], "caution": "Some of these results are doubtful; see the notes after them.", "structure": {"cell": {"a": 3.786, "c": 6.649}, "sites": [["Co", "2a", 0, 0, 0], ["Ni", "2b", 0, 0, 0.5], ["Zn", "4d", 0, 0.5, 0.25]], "relaxed_in": "r²SCAN", "starting_structure": "a calculated one from the Open Quantum Materials Database"}, "values": {"magnetic_order": "antiferromagnetic", "kind_of_order_is_decided_in_this_method": true, "net_moment_μB_per_formula_unit": 0.0, "site_moments_μB": {"Co": [1.76, -1.76], "Ni": [0.07, -0.07]}, "list_of_orders_from_another_structure_or_filling": [{"order": "spins opposed in half of the Co–Co pairs at 4.06 Å and all at 5.74 Å", "energy_meV_per_magnetic_atom": -95}, {"order": "spins opposed in 2/3 of the Co–Co pairs at 4.06 Å and 1/3 at 5.74 Å", "energy_meV_per_magnetic_atom": -42}, {"order": "the ground state's order (spins opposed in 2/3 of the Co–Co pairs at 4.06 Å and none at 5.74 Å)", "energy_meV_per_magnetic_atom": -31}, {"order": "parallel spins", "energy_meV_per_magnetic_atom": 0}]}, "ground_state": {"method": "r²SCAN", "program": "dft", "energy_above_hull_meV_per_atom": 60}, "notes_on_the_results": {"notes": ["By their coarse meshes of k-points, the list's energies can be several meV off.", "The runs in the list of orders had another structure, spin state or filling of the orbitals than the ground state, so their energies don't measure the coupling of its spins.", "The crystal's relaxation began in space group Fm-3m with 4 atoms in the primitive cell, and didn't keep that symmetry.", "Spins are parallel out to 3.79 Å, and opposed in all of the Co–Co pairs at 4.27 Å and in none at 5.35 Å. The spins form alternating (001) layers, 3.3 Å apart. In the usual cubic axes of the undistorted crystal, they are (100) layers.", "This is the lowest state found from five collinear starts. The list's distances and energies, per Co, are from rougher runs with fewer k-points, on the structure to which parallel spins first relaxed. With the two compared states relaxed and with the full k-points, this state lies 53 meV per Co below parallel spins. The order that is lowest in the list ends 41 meV per Co above this one. It seems to lack the change of structure that this one has. So that difference may be no coupling of the spins, and the pattern of the opposed spins is in doubt. The list leaves out the state without moments, which lies at +90.", "Parallel spins gain 82 meV per Co by a distortion that changes the crystal's symmetry, to which an opposed order led, and the comparison allows for that."]}}